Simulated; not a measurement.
{"formula": "Rb3Er(PO4)2", "space_group": "P-3m1", "property": "Bader charges", "method": {"name": "r²SCAN, with Bader's analysis of the density", "program": "our DFT code", "known_error": "In our tests on ten compounds of lanthanides with 4f in the core, our DFT code's charge on the lanthanide was 0.03 to 0.08 e higher than VASP's, and no other element's differed by more."}, "notes": ["A Bader charge is not an oxidation state: in a salt it's usually smaller, and in an alloy it also counts how the atoms share the space.", "Our own script averages the atoms' charges, and gives any maximum of the density on a bond between two like atoms of a non-metal or metalloid to those atoms.", "The remaining notes are on the crystal's structure and ground state.", "Er is calculated as trivalent, with its 4f electrons held in the core, so their moment and levels are left out. Its PAW file is pslibrary's, regenerated with an added f projector that was set by agreement with VASP.", "The gap in r²SCAN is usually too narrow, but the 4f levels that are left out, above all Pr's and Tb's, can really lie inside a wide gap, and make the real one narrower still."], "values": {"mean_charges_e": {"Rb": 0.88, "Er": 2.31, "P": 3.86, "O": -1.58}, "mean_basin_volumes_Å3": {"Rb": 24.8, "Er": 12.6, "P": 2.7, "O": 16.5}}, "structure": {"cell": {"a": 5.669, "c": 8.073}, "sites": [["Rb", "1a", 0, 0, 0], ["Rb", "2d", "1/3", "2/3", 0.2485], ["Er", "1b", 0, 0, 0.5], ["P", "2d", "1/3", "2/3", 0.7241], ["O", "2d", "1/3", "2/3", 0.9116], ["O", "6i", 0.1848, 0.8152, 0.6577]], "relaxed_in": "r²SCAN", "starting_structure": "a calculated one from the Open Quantum Materials Database"}, "ground_state": {"method": "r²SCAN", "program": "our DFT code", "energy_above_hull_meV_per_atom": 0, "magnetic_order_without_4f_moments": "none"}, "run_times": {"this_property": ["Our DFT code, r²SCAN single point with Bader charges (14 atoms, 240 k-points): 13 s on 4 vCPUs (AMD EPYC)."]}}